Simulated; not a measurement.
{"formula": "Cs3AgCu2Cl8", "space_group": "C2/m", "property": "magnetic ground state among collinear orders", "method": {"name": "r²SCAN+U+rVV10 (U = 3 eV on Cu)", "program": "dft", "known_error": "It can choose the wrong order, or give one to a crystal that really has none, and on three antiferromagnets of divalent Cu in our tests, r²SCAN with a U made the strongest coupling 1.3 to 1.9 times the measured one. Its competing phases and elements may have used any of our builds. Put on one zero, their energies agreed within 0.13 meV per atom in nine of ten, but about one magnetic run in fifty ended in another state."}, "notes": ["The moments are spins alone, and a site's is that within a sphere whose radius is about 0.4 of its atom's shortest bond.", "A label such as Cl2 counts that element's sites, in the structure's order.", "In our tests on five chlorides and bromides, the gap in r²SCAN with a U was up to 1.5 eV too narrow.", "Where Cu is beyond divalent, the gap and the moments can be false: r²SCAN with a U gave both to LaCuO₃, whose films are paramagnetic metals (Wang et al., arXiv:2504.07369, 2025).", "With a U, an order of the d orbitals can distort a crystal far more than it really does."], "caution": "Some of these results are doubtful; see the notes after them.", "values": {"magnetic_order": "antiferromagnetic", "kind_of_order_is_decided_in_this_method": true, "net_moment_μB_per_formula_unit": 0.0, "site_moments_μB": {"Cu": [0.51, -0.51], "Cl2": [0.07, -0.07], "Cl1": [0.06, -0.06], "Cl3": [0.05, -0.05]}, "list_of_orders": [{"order": "the ground state's order (spins opposed in all of the Cu–Cu pairs at 5.53 Å, all at 6.32 Å and all at 6.62 Å)", "energy_meV_per_magnetic_atom": -23}, {"order": "spins opposed in half of the Cu–Cu pairs at 5.53 Å, none at 6.32 Å and all at 6.62 Å", "energy_meV_per_magnetic_atom": -23}, {"order": "spins opposed in half of the Cu–Cu pairs at 5.53 Å, all at 6.32 Å and all at 6.62 Å", "energy_meV_per_magnetic_atom": -22}, {"order": "spins opposed in all of the Cu–Cu pairs at 5.53 Å, none at 6.32 Å and none at 6.62 Å", "energy_meV_per_magnetic_atom": -9.3}, {"order": "parallel spins", "energy_meV_per_magnetic_atom": 0}]}, "structure": {"cell": {"a": 12.308, "b": 7.167, "c": 9.374, "beta": 95.69}, "sites": [["Cs", "2a", 0, 0, 0], ["Cs", "4i", 0.3476, 0, 0.637], ["Ag", "2c", 0, 0, 0.5], ["Cu", "4i", 0.3179, 0, 0.2151], ["Cl", "4i", 0.168, 0, 0.3294], ["Cl", "4i", 0.3504, 0, 0.9921], ["Cl", "8j", 0.0947, 0.2386, 0.6848]], "relaxed_in": "r²SCAN+U+rVV10 (U = 3 eV on Cu)", "starting_structure": "a calculated one from the Alexandria database"}, "ground_state": {"method": "r²SCAN+U+rVV10", "program": "dft", "energy_above_hull_meV_per_atom": 42}, "notes_on_the_results": {"notes": ["By their coarse meshes of k-points, the list's energies can be several meV off.", "The crystal's relaxation began in space group P-3m1 with 14 atoms in the primitive cell, and didn't keep that symmetry.", "Spins are opposed in all of the Cu–Cu pairs at 5.53 Å and in all at 6.32 Å. The spins form alternating (001) layers, 4.0 to 5.3 Å apart.", "This is the lowest state found from 19 collinear starts. The list's distances and energies, per Cu, are from rougher runs with fewer k-points, on the structure relaxed from parallel spins. With the full k-points, and relaxed only where that promised a gain, this state lies 22 meV per Cu below parallel spins. Relaxing this order promised next to no gain, so its structure is the one to which the parallel start relaxed. The list leaves out further states, from −9.1 up.", "The electrons with a U may settle in several states, and this is the lowest that a search found in this cell. The orbitals with a U have less symmetry than the starting structure, and the atoms were free to follow. A run that starts from free atoms' orbitals, with high parallel spins, ends instead in a metal. That lies 2 meV per atom above the lowest state that a search of the orbitals finds, with both on a starting guess that a learned potential had relaxed and DFT hadn't."]}}